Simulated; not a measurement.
{"formula": "BN", "space_group": "P6_3/mmc", "property": "a dopant's or impurity's charge states, levels and formation energy", "of": {"defect": "Mn on B's site"}, "series": ["Guests on B's site in BN (P6_3/mmc)", "Mn on B's site in different crystals"], "results": {"r²SCAN+rVV10": {"method": {"name": "r²SCAN+rVV10 supercell at one k-point, searched from several starting structures in PBEsol, corrected for its size, and set against HSE06's band edges, with the energies of the states that are stable or nearly so from a larger supercell of 200 atoms", "program": "VASP 6.6.1 for the supercells and the alignment of the band edges, and our DFT code for the host's permittivities, gap in HSE06 and competing phases, with our own scripts for the search, the relaxations and the size correction", "known_error": "As it's run here, against 45 measured levels of 3d metals on a site (19 in Si or Ge), this method was 0.21 eV off on average, or 17% of the gap (101% at worst), and mostly too high, where guessing mid-gap is 24% off. Any that it didn't find in the gap (8) count as at its edge. That missed our pass mark, since it often mistook the change from one guest to another. As it's run here, 30 levels of 3d metals were 0.19 eV from measured ones on average, or 22% of their mean depth, and mostly too high. Any that it didn't find in the gap (1) count as at its edge. The tests of the method as it's run here weren't blind: the calculation, and our rules for which values count, were refined after results on those cases had been seen, though nothing was fitted to them. With earlier builds and no larger supercell, a blind test passed our mark on 28 levels of Ti to Cu, nearly all in tetrahedral semiconductors, whose depths were 0.18 eV from measured ones on average (21% of the mean depth), though both in gaps of over 3.5 eV were 0.8 eV too high. Formation energies were checked only for 8 interstitial 3d metals in Si, and were 0.43 eV (16%) from measured ones on average, and mostly too low.", "formation_energies": "They are VASP's, all lowered by 0.10 eV, which is our DFT code's difference from it on single points at a charge of 0, each with its own elements. That is because VASP's PAW files here are lighter."}, "values": {"host_band_gap_in_HSE06_eV": 5.51, "stable_charges": [1, 0, -1, -2], "transition_levels": [{"charges": "+1/0", "above_valence_band_eV": 2.2, "below_conduction_band_eV": 3.31}, {"charges": "0/-1", "above_valence_band_eV": 3.54, "below_conduction_band_eV": 1.97}, {"charges": "-1/-2", "above_valence_band_eV": 5.38, "below_conduction_band_eV": 0.14}], "formation_energy_with_fermi_level_at_valence_band_top_eV": {"+2": 1.74, "+1": 1.72, "0": 3.92, "-1": 7.46, "-2": 12.84}, "formation_energy_with_fermi_level_in_mid_gap_eV": 3.92, "growth_for_these_energies": {"favours_the_defect": "most", "chemical_potentials_from_elements_at_0_K_eV": {"Mn": -0.51, "B": -1.77}, "in_equilibrium_with": ["N₂ gas at 1000 K and 1 bar", "solid Mn₃N₂ from the Materials Project"]}, "unpaired_electrons": {"+1": 3, "0": 4, "-1": 5, "-2": 4}, "capture_of_a_carrier": {"charge_before": 1, "captures": "electron", "zero_phonon_line_eV": 3.31, "relaxation_energy_eV": 0.48, "mean_phonon_energy_meV": 133, "huang_rhys_factor": 3.6, "classical_barrier_to_nonradiative_capture_eV": 4.15, "emission_peak_if_radiative_eV": 2.83, "emission_width_at_300_K_eV": 0.6}, "further_charges_may_be_stable": true}, "bader_charges": {"method": "Bader's partition of r²SCAN+rVV10's density in our DFT code, on VASP's structures and spins, in units of e. They are usually much smaller than formal charges.", "by_the_cell's_charge": {"+1": {"guest": 1.62, "atom_that_it_replaces": 2.31, "nearest_neighbours": [{"element": "N", "count": 3, "mean_charge": -1.87, "in_the_perfect_crystal": -2.31}]}, "0": {"guest": 1.49, "atom_that_it_replaces": 2.31, "nearest_neighbours": [{"element": "N", "count": 3, "mean_charge": -2.03, "in_the_perfect_crystal": -2.31}]}, "−1": {"guest": 1.3, "atom_that_it_replaces": 2.31, "nearest_neighbours": [{"element": "N", "count": 4, "mean_charge": -2.21, "in_the_perfect_crystal": -2.31}]}, "−2": {"guest": 1.18, "atom_that_it_replaces": 2.31, "nearest_neighbours": [{"element": "B", "count": 1, "mean_charge": 1.76, "in_the_perfect_crystal": 2.31}, {"element": "N", "count": 4, "mean_charge": -2.21, "in_the_perfect_crystal": -2.31}]}}}, "second_code": {"method": "Our DFT code repeated the stable states in r²SCAN+rVV10 as single points on VASP's structures and spins, with its own PAW files and its own energies of the elements. It then searched each for a lower electronic state, with the spin free and the atoms held. The structures, the band edges, any change in a larger supercell and any hydrogen-like estimate are taken from the first calculation, so those aren't checked.", "levels_above_valence_band": {"(+1/0)": {"VASP_eV": 2.2, "dft_eV": 2.23, "difference_as_percent_of_the_gap": 0.5}, "(0/−1)": {"VASP_eV": 3.54, "dft_eV": 3.56, "difference_as_percent_of_the_gap": 0.2}, "(−1/−2)": {"VASP_eV": 5.38, "dft_eV": 5.36, "difference_as_percent_of_the_gap": -0.3}}, "formation_energy_from_the_elements_in_mid_gap": {"VASP_eV": 5.29, "dft_eV": 5.18, "difference_as_percent": -1.9}, "search_by_charge": {"+1": "It found no state more than 0.05 eV lower.", "0": "It found no state more than 0.05 eV lower.", "−1": "It found no state more than 0.05 eV lower.", "−2": "It found no state more than 0.05 eV lower."}}}, "HSE06": {"method": {"name": "HSE06 supercell at one k-point, with the atoms relaxed from where r²SCAN+rVV10 left them after a search in PBEsol, and also from where the other hybrid did, and corrected for its size, with r²SCAN+rVV10's changes of energy in a larger supercell of 200 atoms", "program": "Our DFT code, after the semilocal runs in VASP 6.6.1, with our own scripts for the search, the relaxations and the size correction", "known_error": "As it's run here, against 45 measured levels of 3d metals on a site (19 in Si or Ge), this method was 0.18 eV off on average, or 16% of the gap (101% at worst), where guessing mid-gap is 24% off. Any that it didn't find in the gap (7) count as at its edge. That missed our pass mark, since it often mistook the change from one guest to another. As it's run here, 30 levels of 3d metals were 0.18 eV from measured ones on average, or 21% of their mean depth. Any that it didn't find in the gap (5) count as at its edge. The tests of the method as it's run here weren't blind: the calculation, and our rules for which values count, were refined after results on those cases had been seen, though nothing was fitted to them."}, "values": {"host_band_gap_eV": 5.51, "stable_charges": [1, 0, -1], "transition_levels": [{"charges": "+1/0", "above_valence_band_eV": 1.81, "below_conduction_band_eV": 3.71}, {"charges": "0/-1", "above_valence_band_eV": 3.31, "below_conduction_band_eV": 2.2}], "capture_of_a_carrier": {"charge_before": -1, "captures": "hole", "zero_phonon_line_eV": 3.31, "relaxation_energy_eV": 0.49, "mean_phonon_energy_meV": 119, "huang_rhys_factor": 4.1, "classical_barrier_to_nonradiative_capture_eV": 4.09, "emission_peak_if_radiative_eV": 2.82, "emission_width_at_300_K_eV": 0.57}}}, "DD-RSH-CAM": {"method": {"name": "DD-RSH-CAM supercell at one k-point, with the atoms relaxed from where r²SCAN+rVV10 left them after a search in PBEsol, and corrected for its size, with r²SCAN+rVV10's changes of energy in a larger supercell of 200 atoms", "program": "Our DFT code, after the semilocal runs in VASP 6.6.1, with our own scripts for the search, the relaxations and the size correction", "known_error": "As it's run here, against 42 measured levels of 3d metals on a site (19 in Si or Ge), this method was 0.23 eV off on average, or 19% of the gap (89% at worst), where guessing mid-gap is 24% off. Any that it didn't find in the gap (7) count as at its edge. That missed our pass mark, since it often mistook the change from one guest to another. It gave no value for 3 more. As it's run here, 27 levels of 3d metals were 0.44 eV from measured ones on average, or 51% of their mean depth. We count that as a miss. Any that it didn't find in the gap (7) count as at its edge. It gave no value for 3 more, which may be the harder ones. The tests of the method as it's run here weren't blind: the calculation, and our rules for which values count, were refined after results on those cases had been seen, though nothing was fitted to them."}, "values": {"host_band_gap_eV": 6.73, "stable_charges": [1, 0, -1, -2], "transition_levels": [{"charges": "+1/0", "above_valence_band_eV": 1.9, "below_conduction_band_eV": 4.83}, {"charges": "0/-1", "above_valence_band_eV": 3.53, "below_conduction_band_eV": 3.2}, {"charges": "-1/-2", "above_valence_band_eV": 6.55, "below_conduction_band_eV": 0.18}], "capture_of_a_carrier": {"charge_before": -1, "captures": "hole", "zero_phonon_line_eV": 3.53, "relaxation_energy_eV": 0.55, "mean_phonon_energy_meV": 122, "huang_rhys_factor": 4.5, "classical_barrier_to_nonradiative_capture_eV": 4.08, "emission_peak_if_radiative_eV": 2.99, "emission_width_at_300_K_eV": 0.61}}}}, "agreement": "The functionals r²SCAN+rVV10, HSE06 and DD-RSH-CAM agree that this defect can turn positive (a donor level) or negative (an acceptor level), but not on its charges: in r²SCAN+rVV10 and DD-RSH-CAM it is stable at a charge of +1, 0, −1 and −2; in HSE06 at +1, 0 and −1. A level counts here however deep it is, and needn't dope the crystal. Further charges may be stable in r²SCAN+rVV10. Of the levels that can be compared, (+1/0) differs most: r²SCAN+rVV10, HSE06 and DD-RSH-CAM put it 40%, 33% and 28% of the way up their gaps, and differ by 12% of the gap. These results aren't independent: the hybrids start from r²SCAN+rVV10's structures and spins, or from each other's, and try no other charge, and r²SCAN+rVV10 takes HSE06's band edges.", "formation_energy_from_the_elements_in_mid_gap": {"about": "The guest comes from its element at 0 K, and any atom that it replaces returns to its own, so no compound limits their chemical potentials. The Fermi level is in the middle of HSE06's gap, and each method has its own lowest charge there. The elements have r²SCAN's structures and magnetic orders in each method, but for weak moments and moves worth under 0.05 eV, and any change that r²SCAN found in a larger supercell is added in each. Unless it's noted otherwise, the r²SCAN and rev-vdW-DF2 values are VASP's, shifted by our DFT code's difference from it on single points in r²SCAN. The HSE06 value comes from the same code and supercells as its levels, with no dispersion forces. The rev-vdW-DF2 value comes from single points in VASP on r²SCAN's structures and spins, at each charge within 0.5 eV of the lowest in r²SCAN. HSE06's and rev-vdW-DF2's formation energies haven't been checked against measurements. HSE06's value rests on elemental Mn, and a hybrid is poorly suited to a magnetic metal.", "r²SCAN+rVV10": {"program": "VASP, shifted towards our DFT code", "charge": 0, "energy_eV": 5.18}, "HSE06": {"program": "our DFT code", "charge": 0, "energy_eV": 5.12, "by_charge_with_fermi_level_at_valence_band_top_eV": {"+1": 3.31, "0": 5.12, "−1": 8.43}}, "rev-vdW-DF2": {"program": "VASP, shifted towards our DFT code", "charge": 0, "energy_eV": 5.53}, "agreement": {"on_the_sign": "they agree", "spread_eV": 0.41, "spread_as_percent_of_the_mean_size": 8}}, "explaining_quantities": {"about": "These are for the first supercell, and the charges that came out stable, except those whose energy is only an estimate. Each functional relaxes from the last one's structure, and stops once it's predicted to gain under 8 meV more (16 in r²SCAN, after its first step), so distances may be a few hundredths of an Å off its own minimum, or still the last one's. One k-point can split bonds that should be equal, by as much as 6% for a soft centre in a narrow gap, and so a splitting of that size doesn't show a real distortion. A guest's move off its site may be false too. Orbitals are Kohn–Sham ones at the supercell's one k-point, which misses the band edges, and count from that functional's own valence-band top with no correction for the cell's charge, so they aren't transition levels. The nearest atoms needn't all be bonded.", "host_band_edges_on_r²SCAN+rVV10's_structure_with_the_mean_potentials_aligned": {"r²SCAN+rVV10": {"valence_band_top_eV": 0.0, "conduction_band_bottom_eV": 4.76}, "HSE06": {"valence_band_top_eV": -0.55, "conduction_band_bottom_eV": 4.96}}, "host_static_permittivity_in_r²SCAN_principal_values": [3.2, 6.3, 6.3], "r²SCAN+rVV10": {"moments_and_shares": "within VASP's atomic spheres", "nearest_atoms_of_the_replaced_atom_Å": {"N": [1.44, 1.44, 1.44]}, "by_charge": {"+1": {"nearest_atoms_Å": {"N": [1.77, 1.78, 1.78, 2.2]}, "guest_off_its_site_Å": 0.99, "largest_move_of_a_host_atom_Å": 0.19, "the_cell's_moment_μB": 3, "moment_on_the_guest_μB": 2.74, "highest_filled_orbital": {"eV": 0.28, "percent_on_the_guest": 42}, "lowest_empty_orbital": {"eV": 1.85, "percent_on_the_guest": 59}}, "0": {"nearest_atoms_Å": {"N": [1.81, 1.84, 1.88, 2.22]}, "guest_off_its_site_Å": 1.1, "largest_move_of_a_host_atom_Å": 0.21, "the_cell's_moment_μB": 4, "moment_on_the_guest_μB": 3.48, "highest_filled_orbital": {"eV": 2.12, "percent_on_the_guest": 53}, "lowest_empty_orbital": {"eV": 2.44, "percent_on_the_guest": 56}}, "-1": {"nearest_atoms_Å": {"N": [1.92, 1.92, 1.92, 2.22]}, "guest_off_its_site_Å": 1.2, "largest_move_of_a_host_atom_Å": 0.28, "the_cell's_moment_μB": 5, "moment_on_the_guest_μB": 4.04, "highest_filled_orbital": {"eV": 2.75, "percent_on_the_guest": 53}, "lowest_empty_orbital": {"eV": 4.59, "percent_on_the_guest": 41}}, "-2": {"nearest_atoms_Å": {"N": [1.95, 1.95, 1.95, 2.2], "B": [2.15]}, "guest_off_its_site_Å": 1.17, "largest_move_of_a_host_atom_Å": 0.41, "the_cell's_moment_μB": 4, "moment_on_the_guest_μB": 3.69, "highest_filled_orbital": {"eV": 3.31, "percent_on_the_guest": 41}, "lowest_empty_orbital": {"eV": 4.88, "percent_on_the_guest": 43}}}}, "HSE06": {"moments_and_shares": "Hirshfeld's and Voronoi's, in our DFT code", "nearest_atoms_of_the_replaced_atom_Å": {"N": [1.44, 1.44, 1.44]}, "by_charge": {"+1": {"nearest_atoms_Å": {"N": [1.76, 1.76, 1.76]}, "guest_off_its_site_Å": 0.95, "largest_move_of_a_host_atom_Å": 0.18, "the_cell's_moment_μB": 3, "moment_on_the_guest_μB": 2.81, "highest_filled_orbital": {"eV": -0.02, "percent_on_the_guest": 9}, "lowest_empty_orbital": {"eV": 2.74, "percent_on_the_guest": 47}}, "0": {"nearest_atoms_Å": {"N": [1.8, 1.83, 1.87, 2.25]}, "guest_off_its_site_Å": 1.04, "largest_move_of_a_host_atom_Å": 0.2, "the_cell's_moment_μB": 4, "moment_on_the_guest_μB": 3.54, "highest_filled_orbital": {"eV": 1.69, "percent_on_the_guest": 37}, "lowest_empty_orbital": {"eV": 3.46, "percent_on_the_guest": 48}}, "-1": {"nearest_atoms_Å": {"N": [1.92, 1.92, 1.92, 2.22]}, "guest_off_its_site_Å": 1.15, "largest_move_of_a_host_atom_Å": 0.28, "the_cell's_moment_μB": 5, "moment_on_the_guest_μB": 4.21, "highest_filled_orbital": {"eV": 2.47, "percent_on_the_guest": 39}, "lowest_empty_orbital": {"eV": 5.5, "percent_on_the_guest": 14}}}}, "DD-RSH-CAM": {"moments_and_shares": "Hirshfeld's and Voronoi's, in our DFT code", "nearest_atoms_of_the_replaced_atom_Å": {"N": [1.44, 1.44, 1.44]}, "by_charge": {"+1": {"nearest_atoms_Å": {"N": [1.81, 1.81, 1.81, 2.2]}, "guest_off_its_site_Å": 1.0, "largest_move_of_a_host_atom_Å": 0.18, "the_cell's_moment_μB": 3, "moment_on_the_guest_μB": 3.55, "highest_filled_orbital": {"eV": -0.09, "percent_on_the_guest": 1}, "lowest_empty_orbital": {"eV": 3.41, "percent_on_the_guest": 33}}, "0": {"nearest_atoms_Å": {"N": [1.81, 1.82, 1.9, 2.24]}, "guest_off_its_site_Å": 1.02, "largest_move_of_a_host_atom_Å": 0.21, "the_cell's_moment_μB": 4, "moment_on_the_guest_μB": 3.8, "highest_filled_orbital": {"eV": 1.11, "percent_on_the_guest": 23}, "lowest_empty_orbital": {"eV": 4.48, "percent_on_the_guest": 45}}, "-1": {"nearest_atoms_Å": {"N": [1.94, 1.94, 1.94, 2.25]}, "guest_off_its_site_Å": 1.12, "largest_move_of_a_host_atom_Å": 0.25, "the_cell's_moment_μB": 5, "moment_on_the_guest_μB": 4.43, "highest_filled_orbital": {"eV": 1.99, "percent_on_the_guest": 27}, "lowest_empty_orbital": {"eV": 6.8, "percent_on_the_guest": 8}}, "-2": {"nearest_atoms_Å": {"N": [1.97, 1.97, 1.99, 2.26], "B": [2.26]}, "guest_off_its_site_Å": 1.13, "largest_move_of_a_host_atom_Å": 0.45, "the_cell's_moment_μB": 4, "moment_on_the_guest_μB": 4.2, "highest_filled_orbital": {"eV": 3.91, "percent_on_the_guest": 17}, "lowest_empty_orbital": {"eV": 7.02, "percent_on_the_guest": 4}}}}}, "structure": {"host": {"relaxed_in": "r²SCAN+rVV10", "relaxed_by": "our DFT code", "cell": {"a": 2.501, "c": 6.529}, "sites": [["B", "2c", "1/3", "2/3", 0.25], ["N", "2d", "1/3", "2/3", 0.75]], "starting_structure": "a measured one from the Crystallography Open Database"}, "defect_in_r²SCAN+rVV10": {"supercell_vectors_Å": [[3.751, -6.497, 6.529], [-7.502, 0.0, 6.529], [-5.001, -8.662, 0.0]], "the_16_nearest_atoms_from_the_guest_by_charge_Å": {"+1": [["N", 0.0, 1.56, -0.85], ["N", 1.36, -0.78, -0.84], ["N", -1.34, -0.77, -0.88], ["N", 0.01, 0.0, 2.2], ["B", -1.25, -2.2, -1.0], ["B", -2.54, 0.01, -0.99], ["B", 1.28, 2.19, -0.99], ["B", -1.27, 2.2, -0.98], ["B", 1.28, -2.21, -0.98], ["B", 2.55, 0.01, -0.97], ["B", -1.27, -0.73, 2.33], ["B", 1.29, -0.74, 2.33], ["B", 0.01, 1.47, 2.33], ["N", -2.5, 1.45, -0.98], ["N", 0.01, -2.9, -0.99], ["N", 2.52, 1.45, -0.98]], "0": [["N", 1.35, -0.78, -0.93], ["N", 0.01, 1.56, -0.98], ["N", -1.38, -0.81, -0.98], ["N", -0.02, -0.01, 2.22], ["B", -0.01, 1.46, 2.27], ["B", 1.26, -0.74, 2.28], ["B", -1.29, -0.74, 2.27], ["B", 1.24, -2.19, -1.07], ["B", 2.52, 0.0, -1.07], ["B", -1.26, 2.18, -1.1], ["B", 1.24, 2.2, -1.11], ["B", -2.55, -0.03, -1.1], ["B", -1.31, -2.19, -1.11], ["N", -2.52, 1.43, -1.08], ["N", 2.5, 1.45, -1.09], ["N", -0.02, -2.9, -1.09]], "-1": [["N", 0.06, 1.66, -0.95], ["N", -1.29, -0.71, -1.22], ["N", 1.44, -0.73, -1.04], ["N", 0.07, 0.07, 2.21], ["B", -1.2, -0.66, 2.19], ["B", 1.34, -0.66, 2.19], ["B", 0.07, 1.53, 2.2], ["B", -1.21, -2.09, -1.28], ["B", -2.46, 0.05, -1.24], ["B", 1.35, -2.11, -1.2], ["B", -1.18, 2.27, -1.15], ["B", 2.59, 0.04, -1.15], ["B", 1.3, 2.26, -1.14], ["N", 0.07, -2.82, -1.23], ["N", -2.44, 1.52, -1.18], ["N", 2.57, 1.51, -1.14]], "-2": [["N", -0.26, 1.76, -0.78], ["N", -1.66, -0.65, -0.79], ["N", 1.06, -0.61, -1.53], ["B", 0.96, -0.56, 1.84], ["N", -0.31, 0.18, 2.17], ["B", 0.99, -1.99, -1.29], ["B", 2.22, 0.14, -1.29], ["B", -0.3, 1.62, 2.2], ["B", -1.56, -0.55, 2.2], ["B", -1.57, -2.0, -1.12], ["B", 0.95, 2.36, -1.12], ["B", -2.79, 0.13, -0.98], ["B", -1.51, 2.35, -0.99], ["N", 2.22, 1.61, -1.21], ["N", -0.28, -2.73, -1.2], ["N", 2.23, 0.18, 2.14]]}}}, "notes": {"on all the methods": ["Charges from +4 to −4 were calculated, in a supercell of 96 atoms whose images lie 9.9 Å apart. There, at one mean-value k-point, away from Γ, VASP relaxed 82 defect structures with PBEsol, and then, with r²SCAN+rVV10, the best at each charge that the defect held. A relaxation stops, often at its first step in the second functional, once it is predicted to gain under 4 meV more in the first or 8 meV in the second (16 after its first step), and that gain is counted. One that runs out of steps may have up to 50 meV left. The size correction (after Kumagai and Oba) uses a static permittivity of 3.2 to 6.3 by axis. Of the structures in PBEsol, 28 began from random distortions, at charges of +2, +1, 0, −1 and −2. Where PBEsol left other forms near the best there, the lowest few were relaxed in r²SCAN+rVV10 too. Last, seven in PBEsol began from the best structure of a nearby charge. That stage found no clearly lower state that is counted.", "Only the nearest neighbours are listed, so longer bonds may be left out.", "Every value leaves out spin–orbit coupling, which in r²SCAN+rVV10 hardly changes the host's gap.", "The host was relaxed with its symmetry kept. On a coarser k-mesh that both codes took, VASP's gap with the supercell's PAW files differs from our DFT code's in HSE06 by −0.008 eV (−0.1%), and in DD-RSH-CAM by −0.008 eV (−0.1%).", "DD-RSH-CAM's share of exact exchange comes from the electronic permittivity in r²SCAN, and wasn't made self-consistent. Fitted to the screening in the random-phase approximation on r²SCAN's bands, its inverse range is 1.42 Å⁻¹.", "The search can still miss a lower structure. In 91 settled defects of a random sample, twelve further random starting structures at each charge that they held lowered the least energy at some Fermi level by over 0.1 eV in 11, in r²SCAN's first supercell. The median of those falls was 0.4 eV (17% of the gap), and the largest 1.9 eV. Counting unstable charges too, 27 of 424 states fell by over 0.1 eV. This record's values include no such further random structures.", "To scale any error here, 0.1 eV is 1.8% of this crystal's gap in HSE06. The tests and other runs of ours that the methods' notes cite mostly used earlier builds of the programs."], "on r²SCAN+rVV10": ["At a charge of −4, HSE06's search found another spin lower, by up to 1.64 eV. That may not have been run or counted in r²SCAN, so its energy there may be too high, and a level wrong or missing.", "Aligned by the mean electrostatic potential, HSE06's valence-band top lies 0.55 eV below r²SCAN+rVV10's, and its conduction-band bottom 0.21 eV above r²SCAN+rVV10's, whose gap is 4.76 eV with the supercell's settings. Unless it is said below, a deep level stays put while those edges move, so its depth changes by that edge's shift.", "With r²SCAN+rVV10, VASP also relaxed the states that are stable or nearly so in a larger supercell, of 200 atoms whose images lie 12.5 Å apart, and corrected them likewise. That changed their energies by −0.12 eV at +2, −0.03 eV at +1, −0.01 eV at 0, +0.07 eV at −1 and +0.02 eV at −2. The results include those changes, while the structures and the relaxation that follows a capture are the first cell's. Any other charge takes the change of the nearest one that was repeated. Counting from the valence-band top, the first cell alone gave (+1/0) at 2.18 eV; (0/−1) at 3.47 eV; (−1/−2) at 5.43 eV.", "At a charge of +1, with three unpaired electrons and 92% of the atoms' spin on one Mn, it has 3 N at 1.78 Å, where B had 3 N at 1.44 Å, and lies 1.0 Å off the site. At a charge of 0, with four unpaired electrons and 91% of the atoms' spin on one Mn, it has 3 N at 1.81 to 1.88 Å, where B had 3 N at 1.44 Å, and lies 1.1 Å off the site. At a charge of −1, with five unpaired electrons and 91% of the atoms' spin on one Mn, it has 4 N at 1.92 to 2.22 Å, where B had 3 N at 1.44 Å, and lies 1.2 Å off the site. At a charge of −2, with four unpaired electrons and 90% of the atoms' spin on one Mn, it has 4 N at 1.95 to 2.20 Å and 1 B at 2.15 Å, where B had 3 N at 1.44 Å, and lies 1.2 Å off the site.", "At a charge of +1 the defect can capture an electron from the conduction-band bottom, which frees 3.31 eV. The atoms then move, by 1.2 amu^½ Å in mass-weighted distance, and give 0.48 eV to phonons, so the emission peaks at 2.83 eV. Of that relaxation, 0.13 eV is the correction for the cell's size, mostly for the ions' polarisation beyond it. The motion and its forces are only those within the cell. By the forces that set off that motion, the phonons' mean energy is 133 meV, and so the Huang–Rhys factor is 3.6. That makes the band 0.60 eV wide at half its height in the cold, and 0.60 eV at 300 K. The two states' parabolas cross 4.1 eV up, which is the classical barrier to capture without light. Any error in HSE06's gap passes into these energies. Stiff modes rule the phonons' mean energy, so the Huang–Rhys factor is a lower bound. This isn't the light of a transition within Mn's own d or f shells, which wasn't calculated. In our tests of an earlier version of this method in GaN, emission peaks were 0.15 to 0.9 eV too low, or 4 to 26% of its gap.", "Each layer's mean position in its plane was held, since in a supercell one defect can make whole layers slide, as it couldn't in a large crystal. Where Mn has a partly filled d or f shell, its levels are less sure, since r²SCAN misplaces such a shell. That near the conduction-band bottom, and at so high a charge, (−1/−2) may not lie in the gap at all, given the error of the correction for the cell's size.", "With the Fermi level at the valence-band top, the formation energy is 19.52 eV at a charge of −3. By these runs that charge is never stable, and in a larger cell the defect may not keep it.", "No formation energy is given at a charge of +4 or −4, where the spin that lay lowest in PBEsol had some of its charge in a band, so that the one that was kept may be an excited state.", "N₂ is taken as no richer than at 1000 K and 1 bar, and all else is at 0 K.", "The supercell's shape and volume were held, and the strain around this Mn reaches its images, so the formation energies may be too high or too low.", "The size correction reaches 1.7 eV in the first supercell, so the energy at a charge of +2 is less sure. The level (−1/−2) lies inside r²SCAN's own conduction band, and would leave the gap if it moved with that edge to HSE06's. HSE06 often makes so wide a gap too narrow, by a few tenths of an eV or, in the widest, by over 2 eV, so levels may lie further from one edge or both than is given, and one just inside the true gap may be missed. The edges' error also passes into the formation energies of charged states, and of those with a shallow or localised carrier.", "The chemical potentials rest on energies at 0 K in r²SCAN+rVV10, by our DFT code, of the elements, the host and any competing phases, each relaxed within its symmetry and searched for lower magnetic states in small cells. Those phases were picked from lists of known and predicted crystals by earlier calculations and learned potentials' estimates, so one may have been missed. Unmeasured cells that seem to be only the host with a little of the guest weren't counted."], "on HSE06": ["Our DFT code then relaxed the perfect cell and eleven of the defect's structures in HSE06, on the same lattice but without dispersion forces. The perfect cell's atoms hardly moved. The valence-band top is the perfect cell's highest level, moved by HSE06's step from its k-point to the true top, and the gap of 5.5 eV is HSE06's by our DFT code.", "At each structure's end our DFT code searched for a lower electronic state, with the net spin free. The atoms were held in that search, so it can miss a state that is lower only once they have moved. At a charge of −4 the state that counts is that search's, with two unpaired electrons, and lies 1.64 eV below the state with no net spin from which the search began, which is part of its gain on relaxing.", "At a charge of +2 the defect was also relaxed from the structure and spin that it has in DD-RSH-CAM, which gave no clearly lower state that it holds tightly.", "With r²SCAN+rVV10, VASP also relaxed the states that are stable or nearly so in a larger supercell, of 200 atoms whose images lie 12.5 Å apart, and corrected them likewise. That changed their energies by −0.12 eV at +2, −0.03 eV at +1, −0.01 eV at 0, +0.07 eV at −1 and +0.02 eV at −2. HSE06 wasn't run in that cell, and its energies at those charges are given the same changes. Any other charge takes the change of the nearest one that was repeated.", "As the Fermi level rises through the gap, the defect's charge goes from +1 to 0, then −1. (+1/0) lies 1.81 eV above the valence-band top and 3.71 eV below the conduction-band bottom. (0/−1) lies 3.31 eV above the valence-band top and 2.20 eV below the conduction-band bottom.", "Counting from the valence-band top, the study from r²SCAN+rVV10's energies, in the same gap, has (+1/0) at 2.20 eV; (0/−1) at 3.54 eV; (−1/−2) at 5.38 eV.", "At a charge of +1, with three unpaired electrons and 92% of the atoms' spin on one Mn, it has 3 N at 1.76 Å, where B had 3 N at 1.44 Å, and lies 1.0 Å off the site. At a charge of 0, with four unpaired electrons and 88% of the atoms' spin on one Mn, it has 3 N at 1.80 to 1.87 Å, where B had 3 N at 1.44 Å, and lies 1.0 Å off the site. At a charge of −1, with five unpaired electrons and 84% of the atoms' spin on one Mn, it has 4 N at 1.92 to 2.22 Å, where B had 3 N at 1.44 Å, and lies 1.2 Å off the site.", "In HSE06 some of the charge is in a band at a charge of +4, so that state is left out.", "The defect's own relaxation in HSE06 gained 0.03 eV at +2, 0.02 eV at +1, 0.03 eV at 0, 0.02 eV at −1, 0.03 eV at −2, 0.04 eV at −3 and 1.73 eV at −4.", "At a charge of −1 the defect can capture a hole from the valence-band top, which frees 3.31 eV. The atoms then move, by 1.5 amu^½ Å in mass-weighted distance, and give 0.49 eV to phonons, so the emission peaks at 2.82 eV. Of that relaxation, 0.13 eV is the correction for the cell's size, mostly for the ions' polarisation beyond it. The motion and its forces are only those within the cell. By the forces that set off that motion, the phonons' mean energy is 119 meV, and so the Huang–Rhys factor is 4.1. That makes the band 0.57 eV wide at half its height in the cold, and 0.57 eV at 300 K. The two states' parabolas cross 4.1 eV up, which is the classical barrier to capture without light. Any error in HSE06's gap passes into these energies. Stiff modes rule the phonons' mean energy, so the Huang–Rhys factor is a lower bound. This isn't the light of a transition within Mn's own d or f shells, which wasn't calculated. This hybrid's light, as it's calculated here, wasn't checked against measurement.", "Each layer's mean position in its plane was held, since in a supercell one defect can make whole layers slide, as it couldn't in a large crystal. Where Mn has a partly filled d or f shell, its levels are less sure, since its starting structures and spins come from semilocal functionals, and a hybrid too can misplace such a shell.", "HSE06 often makes so wide a gap too narrow, by a few tenths of an eV or, in the widest, by over 2 eV, so levels may lie further from one edge or both than is given, and one just inside the true gap may be missed."], "on DD-RSH-CAM": ["Our DFT code then relaxed the perfect cell and ten of the defect's structures in DD-RSH-CAM, on the same lattice but without dispersion forces. The perfect cell's atoms hardly moved. The valence-band top is the perfect cell's highest level, moved by DD-RSH-CAM's step from its k-point to the true top, and the gap of 6.7 eV is DD-RSH-CAM's by our DFT code. DD-RSH-CAM's share of exact exchange falls from 100% at short range to 26% at long range, which is the inverse of the crystal's electronic permittivity, and is half way between at 0.3 Å.", "At each structure's end our DFT code searched for a lower electronic state, with the net spin free. The atoms were held in that search, so it can miss a state that is lower only once they have moved. At a charge of −4 the state that counts is that search's, with four unpaired electrons, and lies 3.63 eV below the state with no net spin from which the search began, which is part of its gain on relaxing.", "With r²SCAN+rVV10, VASP also relaxed the states that are stable or nearly so in a larger supercell, of 200 atoms whose images lie 12.5 Å apart, and corrected them likewise. That changed their energies by −0.12 eV at +2, −0.03 eV at +1, −0.01 eV at 0, +0.07 eV at −1 and +0.02 eV at −2. DD-RSH-CAM wasn't run in that cell, and its energies at those charges are given the same changes. Any other charge takes the change of the nearest one that was repeated.", "As the Fermi level rises through the gap, the defect's charge goes from +1 to 0, then −1, then −2. (+1/0) lies 1.90 eV above the valence-band top and 4.83 eV below the conduction-band bottom. (0/−1) lies 3.53 eV above the valence-band top and 3.20 eV below the conduction-band bottom. (−1/−2) lies 6.55 eV above the valence-band top and 0.18 eV below the conduction-band bottom.", "Counting from the valence-band top, the study from r²SCAN+rVV10's energies, in HSE06's gap of 5.5 eV, has (+1/0) at 2.20 eV; (0/−1) at 3.54 eV; (−1/−2) at 5.38 eV. That puts (+1/0) 3.31 eV, (0/−1) 1.97 eV and (−1/−2) 0.14 eV below HSE06's conduction-band bottom.", "At a charge of +1, with three unpaired electrons and 81% of the atoms' spin on one Mn, it has 4 N at 1.81 to 2.20 Å, where B had 3 N at 1.44 Å, and lies 1.0 Å off the site. At a charge of 0, with four unpaired electrons and 89% of the atoms' spin on one Mn, it has 3 N at 1.81 to 1.90 Å, where B had 3 N at 1.44 Å, and lies 1.0 Å off the site. At a charge of −1, with five unpaired electrons and 89% of the atoms' spin on one Mn, it has 4 N at 1.94 to 2.25 Å, where B had 3 N at 1.44 Å, and lies 1.1 Å off the site. At a charge of −2, with four unpaired electrons and 84% of the atoms' spin on one Mn, it has 4 N at 1.97 to 2.26 Å and 1 B at 2.26 Å, where B had 3 N at 1.44 Å, and lies 1.1 Å off the site.", "In DD-RSH-CAM some of the charge is in a band at a charge of +4, so that state is left out.", "The defect's own relaxation in DD-RSH-CAM gained 0.46 eV at +2, 0.04 eV at +1, 0.07 eV at 0, 0.10 eV at −1, 0.15 eV at −2, 0.75 eV at −3 and 4.19 eV at −4.", "At a charge of −1 the defect can capture a hole from the valence-band top, which frees 3.53 eV. The atoms then move, by 1.6 amu^½ Å in mass-weighted distance, and give 0.55 eV to phonons, so the emission peaks at 2.99 eV. Of that relaxation, 0.13 eV is the correction for the cell's size, mostly for the ions' polarisation beyond it. The motion and its forces are only those within the cell. By the forces that set off that motion, the phonons' mean energy is 122 meV, and so the Huang–Rhys factor is 4.5. That makes the band 0.61 eV wide at half its height in the cold, and 0.61 eV at 300 K. The two states' parabolas cross 4.1 eV up, which is the classical barrier to capture without light. Any error in DD-RSH-CAM's gap passes into these energies. Stiff modes rule the phonons' mean energy, so the Huang–Rhys factor is a lower bound. This isn't the light of a transition within Mn's own d or f shells, which wasn't calculated. This hybrid's light, as it's calculated here, wasn't checked against measurement.", "Each layer's mean position in its plane was held, since in a supercell one defect can make whole layers slide, as it couldn't in a large crystal. Where Mn has a partly filled d or f shell, its levels are less sure, since its starting structures and spins come from semilocal functionals, and a hybrid too can misplace such a shell. That near the conduction-band bottom, and at so high a charge, (−1/−2) may not lie in the gap at all, given the error of the correction for the cell's size."]}, "run_times": ["HSE06 single point, with a search for lower states, in our DFT code, 2 runs (96 atoms): 127 to 981 s each on 8 vCPUs (AMD EPYC, Intel Xeon).", "HSE06 relaxation, with a search for lower states, in our DFT code, 12 runs (96 atoms): 59 to 2,413 s each on 8 vCPUs (AMD EPYC, Intel Xeon).", "HSE06 band edges of the host in our DFT code (4 atoms): 4 s on 16 vCPUs (AMD EPYC).", "DD-RSH-CAM single point, with a search for lower states, in our DFT code, 2 runs (96 atoms): 214 to 1,012 s each on 8 vCPUs (AMD EPYC).", "DD-RSH-CAM relaxation, with a search for lower states, in our DFT code, 11 runs (96 atoms): 92 to 9,247 s each on 8 vCPUs (AMD EPYC, Intel Xeon).", "DD-RSH-CAM band edges of the host in our DFT code (4 atoms): 5 s on 16 vCPUs (AMD EPYC).", "HSE06 single point of a reference in our DFT code, 2 runs (12 to 29 atoms): 19 to 1,140 s each on 8 vCPUs (AMD EPYC).", "r²SCAN+rVV10 single point, with a search for lower states, in our DFT code, 5 runs (96 atoms): 48 to 93 s each on 8 vCPUs (AMD EPYC, Intel Xeon).", "r²SCAN+rVV10 single point of a reference in our DFT code, 2 runs (12 to 29 atoms): 7 to 130 s each on 8 vCPUs (AMD EPYC)."]}